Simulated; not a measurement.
{"formula": "CaGa2O4", "space_group": "Pnma", "property": "lattice thermal conductivity", "of": {"temperature_K": 300}, "method": {"name": "the phonons' Boltzmann equation with three-phonon, four-phonon and isotope scattering, and wave-like tunnelling between branches, on forces from r²SCAN", "program": "The DFT code, phono3py 4.13 and FourPhonon 1.3, with our own scripts for the force constants", "known_error": "In our test of r²SCAN near 300 K on 44 crystals that are bonded in three dimensions, it lay typically 13% above single crystals' measured values and 50% above polycrystals', and one in ten was off by a factor of 2."}, "notes": ["The crystal is taken as perfectly ordered, and any mixing of its elements on one kind of site, as in a solid solution, would usually lower the conductivity, and greatly if their masses differ widely.", "The conductivity is a mean over directions, for the perfect lattice as it is at 0 K, whether or not that survives to this temperature.", "The force constants were fitted to the forces in 50 randomly displaced supercells, with Born charges found by perturbation theory with r²SCAN.", "The strongest bonds set the cubic forces' share, which says little of a loosely held atom.", "The carriers' medians are weighted by the heat that each mode carries, and that of the free path needn't be the product of the other two. These medians follow whichever modes still carry the heat, so more scattering can raise them.", "Branches are counted from the lowest at each wavevector.", "The phonons' mesh has 195 wavevectors, and a listed mode's share of the heat is that of all its equivalent wavevectors together. The modes nearest Γ also stand for the longer waves that the mesh misses, so their shares, and those of the lowest frequencies, depend on the mesh.", "Tunnelling between branches is in the conductivity, and is left out of the shares of the heat and of the medians.", "The grains' walls are taken to scatter every phonon. The values by axis within one grain have the bulk crystal's tunnelling.", "An element's sites are numbered in the order in which the structure lists them.", "Wavevectors q are in the reciprocal axes of the conventional cell.", "The remaining notes are on the crystal's structure and ground state.", "A real form can lie above another if it is made at high pressure or temperature. DFT can also misrank two forms, as r²SCAN puts rutile above anatase, and hcp Co above bcc.", "The gap in r²SCAN is typically 20 to 30% too narrow, by our tests."], "values": {"conductivity_W_per_m_K": 7.8, "conductivity_by_axis_W_per_m_K": {"a": 6.7, "b": 11, "c": 6.2}, "isotopically_pure_conductivity_W_per_m_K": 7.9, "conductivity_in_100_nm_grains_W_per_m_K": 5.9, "conductivity_by_axis_within_one_100_nm_grain_W_per_m_K": {"a": 4.6, "b": 8.5, "c": 4.5}, "frequency_below_which_heat_is_carried_in_100_nm_grains_cm-1": {"50%": 116, "90%": 266}, "percent_of_heat_by_the_lowest_three_branches_in_100_nm_grains": 42, "lattice_thermal_diffusivity_mm2_per_s": 2.5, "isochoric_heat_capacity_MJ_per_m3_K": 3.11, "heat_carriers": {"median_free_path_nm": 25, "median_speed_km_per_s": 3.8, "median_lifetime_ps": 5.8, "percent_of_heat_capacity_that_carries_half_the_heat": 0.92}, "frequency_below_which_heat_is_carried_cm-1": {"50%": 97, "90%": 244}, "percent_of_heat_by_frequency_cm-1": {"0 to 50": 11, "50 to 100": 41, "100 to 150": 21, "150 to 200": 9, "200 to 250": 8, "250 to 300": 4, "300 to 350": 3, "over 350": 3}, "percent_of_heat_by_branch": {"1": 16, "2": 21, "3": 16, "4": 5, "5": 9, "6": 2, "7 to 84": 32}, "modes_that_carry_the_most_heat": [{"branch": 3, "at": "q = (0, 1/13, 0)", "equivalent_wavevectors": 2, "frequency_cm-1": 69, "speed_km_per_s": 7.8, "lifetime_ps": 17, "percent_of_heat": 3.7}, {"branch": 3, "at": "q = (1/5, 0, 0)", "equivalent_wavevectors": 2, "frequency_cm-1": 54, "speed_km_per_s": 7.3, "lifetime_ps": 23, "percent_of_heat": 3.6}, {"branch": 3, "at": "q = (1/5, 1/13, 0)", "equivalent_wavevectors": 4, "frequency_cm-1": 84, "speed_km_per_s": 7.2, "lifetime_ps": 9.7, "percent_of_heat": 3.0}, {"branch": 2, "at": "q = (1/5, 0, 0)", "equivalent_wavevectors": 2, "frequency_cm-1": 32, "speed_km_per_s": 4.3, "lifetime_ps": 45, "percent_of_heat": 2.4}, {"branch": 2, "at": "q = (1/5, 1/13, 1/3)", "equivalent_wavevectors": 8, "frequency_cm-1": 69, "speed_km_per_s": 4.3, "lifetime_ps": 10, "percent_of_heat": 2.4}, {"branch": 5, "at": "q = (1/5, 0, 1/3)", "equivalent_wavevectors": 4, "frequency_cm-1": 97, "speed_km_per_s": 6.0, "lifetime_ps": 8.9, "percent_of_heat": 2.3}, {"branch": 5, "at": "q = (0, 1/13, 1/3)", "equivalent_wavevectors": 4, "frequency_cm-1": 102, "speed_km_per_s": 6.9, "lifetime_ps": 6.8, "percent_of_heat": 2.3}, {"branch": 5, "at": "q = (1/5, 1/13, 1/3)", "equivalent_wavevectors": 8, "frequency_cm-1": 112, "speed_km_per_s": 6.1, "lifetime_ps": 5.0, "percent_of_heat": 2.2}], "heat_capacity_weighted_anharmonic_linewidth_percent_of_frequency": 2.2, "cubic_forces_at_classical_thermal_displacements_percent_of_harmonic": 14, "four_phonon_percent_of_heat_carrying_phonons_scattering": 4, "tunnelling_percent_of_conductivity": 9}, "structure": {"cell": {"a": 9.115, "b": 2.984, "c": 10.565}, "sites": [["Ca", "4c", 0.2426, 0.25, 0.1547], ["Ga", "4c", 0.0645, 0.25, 0.3885], ["Ga", "4c", 0.0821, 0.25, 0.8959], ["O", "4c", 0.0818, 0.25, 0.5721], ["O", "4c", 0.2958, 0.25, 0.8394], ["O", "4c", 0.3824, 0.25, 0.5222], ["O", "4c", 0.4732, 0.25, 0.2836]], "relaxed_in": "r²SCAN", "starting_structure": "a calculated one from the Materials Project"}, "ground_state": {"method": "r²SCAN", "program": "dft", "energy_above_hull_meV_per_atom": 8, "magnetic_order": "none"}, "notes_on_the_results": {"notes": ["The conductivity would be 3% higher without four-phonon scattering, and 1% lower in the relaxation-time approximation.", "Our own correction for the longest sound waves, which phono3py's mesh samples poorly, gives 14% of the conductivity.", "Tunnelling isn't calculated again for the mean values without four-phonon scattering, with one isotope of each element and in grains, but is held at 0.70 W/(m K).", "By the fitted force constants, the lowest optical mode at Γ is 99 cm⁻¹, moving the atoms mostly along b, with 82% of its kinetic energy on Ga (81% on Ga1) and 12% on O; and the lowest mode of the waves that double the cell, at q = (0, 0, 1/2), is 64 cm⁻¹, moving the atoms mostly along b, with 62% of its kinetic energy on Ga (38% on Ga1 and 24% on Ga2), 22% on O and 15% on Ca.", "A separate calculation of its harmonic spectrum, by frozen waves, found no imaginary mode at its own wavevectors.", "The remaining notes are on the crystal's structure and ground state.", "The crystal lies 8 meV per atom above another structure of this formula, a measured one (COD 2002270) in space group Pna2_1."]}, "run_times": {"this_property": ["Drawing of randomly displaced supercells: 3 s on 4 vCPUs (AMD EPYC).", "r²SCAN single point, 54 runs: from 12 s (140 atoms, 2 k-points) to 49 s (140 atoms, 2×2×2 k-mesh) on 16 vCPUs (AMD EPYC), summing to 17 min.", "r²SCAN DFPT permittivity and Born charges with their ground state (28 atoms, 40 k-points, further k-points of its own for the field's response): 25 s on 16 vCPUs (AMD EPYC).", "phono3py and FourPhonon, phonon Boltzmann transport with three-phonon scattering and randomly sampled four-phonon processes, after a fit of force constants to given forces (28 atoms, 195 three-phonon q-points): 10 min on 16 vCPUs (Intel Xeon).", "Together these used 7.3 vCPU-hours."]}}